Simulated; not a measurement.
{"material": "amorphous SiO₂/largely crystalline HfO₂ with an oxide layer of 50% Ba and 50% Bi", "family": "dipole layers between amorphous silica and largely crystalline hafnia", "design": {"dopant": "Ba", "codopant": "Bi", "share": 50}, "added_cations_1e14_per_cm2": {"Ba": 3.63, "Bi": 3.63}, "method": "Learned potentials made this structure. NEP89 quenched the two films, and PET-MAD relaxed them, and then, with every mass set to 25 u, melted the middle of the stack at 5000 K, held it at 3200 K for 4.5 ps, cooled it to 1400 K in 9 ps and then to 100 K, and relaxed it. r²SCAN at 500 eV (PAW, Γ point, dipole correction) then relaxed it for up to 12 steps, towards 0.12 eV/Å. Atoms tagged 0 stayed where the potentials put them, and those tagged 2 moved as one body. The undoped stacks' and crystalline oxides' values were calculated beforehand in the DFT code, with the same PAW files. A threshold shift is the vacuum step of a blank, which is the same stack with a layer of HfO₂, less this stack's.", "check_against_measurements": "This method missed its check: for six elements, differences between mean shifts were 0.32 V off, where 0.25 was allowed and predicting no change gives 0.44. That supports a large change's direction, and not its size. The other quantities are unchecked. No measured shift was compared for Ba. No measured shift was compared for Bi.", "limits": "There is no silicon channel, gate metal or fixed charge, and the layer was put at the interface by hand. The potentials have no explicit long-range electrostatics. PET-MAD's energies favour large dipoles more than r²SCAN's do, so it probably exaggerates differences between layers. The slab's free faces can set its gap. The melt's height is fixed by an assumed volume for each oxide, which the added thickness mostly repeats.", "note": "This is one small glass. Its step scatters from glass to glass by 0.6 to 1.2 V, depending on the layer, so only the mean of many is a prediction. A state's shares are as the DFT code divides it among the atoms, and another division would give other shares.", "zero_of_the_shifts": "The blank only adds HfO₂ to HfO₂, which should shift nothing, yet its vacuum step lies 0.26 ± 0.05 V from that of the stack with no layer, for an unknown cause. So the zero of these shifts is unsure by about that much, and those from the blank were mostly more negative than the measured ones.", "threshold_shift_of_all_cells_V": {"mean": -1.156, "standard_error": 0.077, "cells": 127, "mean_from_the_stack_with_no_layer": -0.893}, "r2SCAN": {"vacuum_step_hafnia_less_silica_eV": -0.898, "slab_gap_eV": 3.558, "highest_filled_state_shares": {"O": 0.79, "Si": 0.0, "Hf": 0.04, "Bi": 0.17, "Ba": 0.01}, "lowest_empty_state_shares": {"O": 0.47, "Si": 0.02, "Hf": 0.05, "Bi": 0.46, "Ba": 0.01}, "threshold_shift_V": -0.622, "largest_force_left_eV_per_angstrom": 0.098, "dopants": {"Ba": {"effective_coordination_number": 5.51, "oxygen_bond_angstrom": 2.703, "share_of_its_oxygens_on_Si": 0.4, "share_of_its_oxygens_on_Hf": 0.6}, "Bi": {"effective_coordination_number": 3.93, "oxygen_bond_angstrom": 2.204, "share_of_its_oxygens_on_Si": 0.17, "share_of_its_oxygens_on_Hf": 0.83}}, "Si_O_Si_bridges": 44, "oxygens_on_one_Si": 8, "O_O_bonds": 0}, "structure_from_the_learned_potentials": {"cell_angstrom": [10.5, 10.5, 30.0], "elements": "O Si O Si O O O Si O O Si Si O O Si Si O Si O Si O O O O O O Si O O Si Si O Si O O O O O O O O O Si O Si Si Si Si O O O O O O O O Si Si O O O O Si Si O O Si O O O O Si O O Hf O Hf O O O O O O O Hf Hf O Hf O O O O O O O O O O O Hf O Hf O O O Hf Hf O Hf O Hf O O O O Hf O O O O O Hf Hf Hf O Hf O Hf O O O O O Hf Hf O Hf Hf Hf O Hf O Hf O O O Bi O Ba Ba O Ba O Bi Bi O Ba O O O O Bi", "tags": "100110101110011100010110001110011100100000011001011110001000101100111110121121111111111222122111222222212111222122212121222111112221211222211122111111111111111111", "positions_angstrom": [[9.988, 2.594, 12.546], [8.084, 5.656, 6.78], [2.458, 1.23, 7.977], [9.511, 1.574, 13.75], [4.193, 6.329, 10.223], [4.621, 7.228, 5.685], [2.493, 2.809, 10.067], [8.967, 0.831, 7.365], [4.355, 0.534, 14.305], [6.077, 8.217, 10.658], [4.807, 5.597, 11.552], [7.81, 8.662, 6.982], [7.625, 8.585, 8.615], [8.272, 6.652, 10.749], [3.942, 4.815, 14.466], [6.689, 9.335, 9.681], [8.011, 5.58, 8.409], [2.859, 3.557, 5.947], [8.404, 7.239, 6.453], [9.008, 3.712, 11.839], [5.014, 1.647, 7.423], [5.254, 5.096, 15.384], [8.531, 0.387, 13.106], [6.356, 9.006, 6.35], [0.539, 3.223, 8.145], [4.599, 8.04, 8.149], [6.068, 2.822, 11.285], [9.467, 4.38, 10.429], [7.833, 8.47, 12.559], [5.016, 5.669, 6.099], [3.93, 6.607, 8.575], [7.46, 10.342, 10.713], [1.257, 7.376, 9.519], [6.02, 6.441, 12.32], [9.648, 1.973, 6.416], [4.716, 5.544, 7.677], [1.023, 0.814, 10.659], [10.43, 6.488, 9.133], [6.643, 5.344, 6.015], [5.637, 10.237, 8.938], [2.336, 6.854, 8.333], [2.965, 3.714, 7.559], [6.07, 1.26, 8.57], [7.626, 2.908, 11.664], [7.117, 7.359, 11.585], [10.417, 3.417, 6.626], [4.815, 8.59, 6.619], [4.007, 1.853, 13.487], [9.85, 0.458, 8.659], [9.817, 9.533, 11.088], [2.649, 1.88, 12.557], [0.181, 0.747, 14.476], [1.656, 7.23, 11.058], [3.967, 4.629, 5.352], [7.546, 1.38, 7.923], [0.984, 8.976, 9.224], [8.467, 9.852, 11.881], [3.644, 0.997, 6.834], [3.87, 9.921, 6.404], [9.304, 4.615, 6.395], [5.489, 4.286, 11.004], [1.226, 3.705, 5.644], [9.075, 5.767, 9.634], [2.512, 1.417, 10.986], [8.76, 9.914, 6.577], [3.258, 1.998, 5.588], [0.178, 10.216, 9.847], [5.31, 2.174, 12.527], [5.922, 2.152, 9.859], [8.859, 4.919, 12.907], [8.594, 2.347, 14.838], [2.073, 2.758, 8.511], [8.257, 5.193, 20.489], [3.135, 9.168, 22.826], [9.507, 6.791, 16.908], [8.34, 7.748, 20.934], [1.382, 8.054, 23.111], [3.118, 8.303, 19.069], [9.776, 10.225, 19.562], [9.755, 8.126, 15.197], [6.36, 7.478, 18.901], [9.887, 5.367, 18.522], [7.598, 5.607, 17.094], [1.594, 5.458, 20.12], [3.134, 1.716, 20.485], [3.277, 6.527, 20.312], [1.646, 0.308, 20.184], [10.133, 0.141, 24.214], [8.382, 4.239, 24.64], [4.88, 4.238, 24.648], [4.89, 2.648, 21.049], [8.384, 1.433, 24.589], [1.385, 9.493, 24.638], [4.917, 7.89, 21.005], [6.321, 2.207, 18.653], [9.707, 5.246, 15.539], [10.132, 9.169, 22.825], [8.381, 9.491, 24.64], [4.882, 6.682, 24.59], [3.134, 5.388, 24.216], [10.13, 1.392, 22.629], [3.135, 0.138, 24.217], [1.38, 6.683, 24.583], [8.333, 2.233, 20.843], [1.378, 1.434, 24.587], [10.313, 1.495, 20.423], [10.274, 6.31, 20.399], [5.399, 7.777, 16.033], [6.633, 0.139, 24.216], [3.135, 3.919, 22.825], [8.381, 2.803, 23.114], [6.886, 10.08, 19.773], [6.629, 3.92, 22.827], [3.134, 1.392, 22.634], [4.883, 9.49, 24.643], [0.598, 9.512, 15.372], [6.627, 6.642, 22.634], [2.687, 5.57, 15.154], [6.63, 9.17, 22.824], [1.404, 2.68, 21.032], [10.132, 6.641, 22.63], [8.381, 8.054, 23.114], [6.631, 5.388, 24.218], [1.188, 9.138, 19.236], [3.876, 6.011, 18.012], [8.347, 8.854, 19.21], [1.29, 9.562, 17.231], [5.015, 9.162, 19.28], [1.385, 4.241, 24.64], [3.134, 6.642, 22.632], [4.886, 1.433, 24.592], [3.787, 3.188, 14.45], [8.384, 6.68, 24.584], [5.695, 6.239, 17.078], [6.561, 6.355, 20.629], [10.134, 3.917, 22.825], [4.882, 8.052, 23.115], [1.384, 2.803, 23.113], [10.134, 5.389, 24.213], [1.284, 7.867, 20.939], [6.418, 1.423, 20.491], [10.212, 2.618, 18.833], [4.882, 2.802, 23.117], [6.631, 1.394, 22.632], [4.554, 0.23, 20.385], [3.595, 0.3, 10.751], [2.873, 7.508, 16.428], [1.007, 6.744, 16.933], [1.598, 4.256, 17.67], [0.639, 6.352, 13.458], [1.967, 8.546, 14.405], [3.496, 8.88, 12.159], [4.895, 5.357, 20.422], [7.959, 4.412, 14.828], [8.416, 3.825, 18.776], [8.273, 8.475, 17.29], [6.732, 9.692, 15.351], [5.022, 10.236, 17.561], [3.85, 5.354, 12.856], [3.264, 2.246, 18.548], [10.137, 7.748, 18.962], [4.81, 1.788, 17.24]]}, "structure_after_r2SCAN": {"cell_angstrom": [10.5, 10.5, 30.0], "elements": "O Si O Si O O O Si O O Si Si O O Si Si O Si O Si O O O O O O Si O O Si Si O Si O O O O O O O O O Si O Si Si Si Si O O O O O O O O Si Si O O O O Si Si O O Si O O O O Si O O Hf O Hf O O O O O O O Hf Hf O Hf O O O O O O O O O O O Hf O Hf O O O Hf Hf O Hf O Hf O O O O Hf O O O O O Hf Hf Hf O Hf O Hf O O O O O Hf Hf O Hf Hf Hf O Hf O Hf O O O Bi O Ba Ba O Ba O Bi Bi O Ba O O O O Bi", "tags": "100110101110011100010110001110011100100000011001011110001000101100111110121121111111111222122111222222212111222122212121222111112221211222211122111111111111111111", "positions_angstrom": [[9.987, 2.667, 12.438], [8.084, 5.656, 6.78], [2.458, 1.23, 7.977], [9.519, 1.671, 13.652], [4.2, 6.373, 10.203], [4.621, 7.228, 5.685], [2.492, 2.828, 10.058], [8.967, 0.831, 7.365], [4.354, 0.707, 14.257], [6.081, 8.231, 10.648], [4.866, 5.618, 11.483], [7.81, 8.662, 6.982], [7.625, 8.585, 8.615], [8.295, 6.718, 10.732], [3.882, 4.899, 14.357], [6.697, 9.346, 9.675], [8.011, 5.58, 8.409], [2.859, 3.557, 5.947], [8.404, 7.239, 6.453], [8.954, 3.746, 11.778], [5.014, 1.647, 7.423], [5.215, 5.106, 15.257], [8.562, 0.435, 13.053], [6.356, 9.006, 6.35], [0.539, 3.223, 8.145], [4.599, 8.04, 8.149], [6.048, 2.905, 11.233], [9.408, 4.386, 10.364], [7.813, 8.52, 12.546], [5.016, 5.669, 6.099], [3.93, 6.607, 8.575], [7.471, 10.362, 10.691], [1.258, 7.377, 9.502], [6.042, 6.459, 12.312], [9.648, 1.973, 6.416], [4.716, 5.544, 7.677], [1.022, 0.82, 10.625], [10.43, 6.488, 9.133], [6.643, 5.344, 6.015], [5.637, 10.237, 8.938], [2.336, 6.854, 8.333], [2.965, 3.714, 7.559], [6.07, 1.26, 8.57], [7.594, 2.888, 11.668], [7.126, 7.39, 11.582], [10.417, 3.417, 6.626], [4.815, 8.59, 6.619], [3.905, 1.988, 13.432], [9.85, 0.458, 8.659], [9.829, 9.531, 11.081], [2.553, 1.916, 12.525], [0.248, 0.919, 14.33], [1.682, 7.231, 11.027], [3.967, 4.629, 5.352], [7.546, 1.38, 7.923], [0.984, 8.976, 9.224], [8.478, 9.875, 11.856], [3.644, 0.997, 6.834], [3.87, 9.921, 6.404], [9.304, 4.615, 6.395], [5.641, 4.404, 10.828], [1.226, 3.705, 5.644], [9.063, 5.798, 9.624], [2.494, 1.436, 10.968], [8.76, 9.914, 6.577], [3.258, 1.998, 5.588], [0.181, 10.215, 9.835], [5.176, 2.437, 12.482], [5.894, 2.136, 9.863], [8.788, 4.972, 12.817], [8.588, 2.412, 14.738], [2.073, 2.758, 8.511], [8.102, 5.473, 20.159], [2.958, 9.47, 22.461], [9.438, 7.035, 16.632], [8.165, 8.041, 20.59], [1.205, 8.356, 22.746], [2.958, 8.575, 18.767], [9.624, 10.476, 19.235], [9.674, 8.205, 14.872], [6.24, 7.769, 18.534], [9.793, 5.576, 18.259], [7.554, 5.93, 16.778], [1.468, 5.741, 19.807], [2.964, 2.01, 20.112], [3.141, 6.798, 19.984], [1.481, 0.587, 19.844], [9.956, 0.443, 23.849], [8.204, 4.541, 24.275], [4.703, 4.54, 24.283], [4.713, 2.94, 20.675], [8.207, 1.735, 24.224], [1.208, 9.795, 24.273], [4.773, 8.168, 20.655], [6.171, 2.435, 18.277], [9.724, 5.304, 15.421], [9.955, 9.471, 22.46], [8.204, 9.793, 24.275], [4.705, 6.984, 24.226], [2.957, 5.69, 23.851], [9.952, 1.694, 22.265], [2.958, 0.44, 23.852], [1.202, 6.985, 24.218], [8.168, 2.542, 20.466], [1.201, 1.736, 24.222], [10.161, 1.752, 20.07], [10.132, 6.567, 20.078], [5.332, 7.88, 15.538], [6.456, 0.441, 23.852], [2.958, 4.221, 22.46], [8.204, 3.105, 22.749], [6.728, 10.357, 19.436], [6.452, 4.222, 22.462], [2.957, 1.694, 22.269], [4.706, 9.792, 24.279], [0.506, 9.613, 15.091], [6.45, 6.944, 22.27], [2.671, 5.768, 14.965], [6.453, 9.472, 22.459], [1.229, 2.972, 20.657], [9.955, 6.943, 22.265], [8.204, 8.356, 22.749], [6.454, 5.69, 23.853], [1.013, 9.405, 18.924], [3.809, 6.315, 17.699], [8.187, 9.132, 18.866], [1.149, 9.773, 16.936], [4.858, 9.442, 18.964], [1.208, 4.543, 24.275], [2.957, 6.944, 22.268], [4.709, 1.735, 24.228], [3.577, 3.289, 14.415], [8.207, 6.982, 24.219], [5.635, 6.489, 16.762], [6.424, 6.641, 20.282], [9.956, 4.219, 22.46], [4.705, 8.354, 22.75], [1.207, 3.105, 22.748], [9.956, 5.691, 23.848], [1.096, 8.149, 20.6], [6.24, 1.708, 20.124], [10.048, 2.819, 18.447], [4.704, 3.104, 22.752], [6.454, 1.696, 22.268], [4.386, 0.528, 20.019], [3.609, 0.35, 10.756], [2.831, 7.78, 16.225], [0.949, 6.996, 16.64], [1.437, 4.451, 17.287], [0.609, 6.409, 13.315], [1.886, 8.69, 14.12], [3.529, 8.864, 12.093], [4.762, 5.642, 20.094], [7.952, 4.48, 14.752], [8.293, 4.065, 18.467], [8.192, 8.768, 16.938], [6.67, 9.916, 15.11], [4.864, 10.41, 17.203], [3.881, 5.301, 12.726], [3.101, 2.458, 18.154], [9.966, 7.982, 18.616], [4.665, 1.982, 16.852]]}, "run_times": ["melt and quench of 2 cells with the learned potential PET-MAD, 64 runs (162 atoms): 2,281 to 5,493 s each on 4 vCPUs (AMD EPYC, Intel Xeon).", "r²SCAN relaxation, 128 runs (162 atoms): 98 to 1,058 s each on 16 vCPUs (AMD EPYC, Intel Xeon).", "HSE06 single point, 4 runs (162 atoms): 398 to 1,083 s each on 16 vCPUs (AMD EPYC, Intel Xeon)."]}